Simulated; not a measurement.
{"formula": "Pu(HF2)F2", "space_group": "Cmcm", "property": "electric field gradients and quadrupole couplings", "method": {"name": "r²SCAN+U (U = 1 eV on Pu)", "program": "dft", "known_error": "In our tests on 74 crystals, none a known magnet or with a U, 83 quadrupole couplings lay typically 10% from the measured ones, but small ones can be far off, and in four salts with nearly degenerate d orbitals Fe's Mössbauer splittings were mostly 1.6 to 3 times too large."}, "notes": ["The gradients are for atoms at rest. Vzz is the tensor's principal value of largest size. A coupling is the size of eQVzz/h, for the isotope's tabulated quadrupole moment Q (Stone, IAEA, INDC(NDS)-0833, 2021). A site's number counts its element's sites in the structure's order.", "Spin–orbit coupling is left out, which can move the gradients at and beside Pu. In our tests it moved some heavy elements' by next to nothing, and Bi's in Bi₂Se₃ by over half.", "The gradients are those of the magnetic state, whose order, uneven filling of the orbitals or slight distortion can give a site a gradient or an asymmetry that the structure's symmetry forbids. Where it makes a site's atoms differ, the largest is given. An NQR line leaves out the hyperfine field of that order, which would split it.", "Our tests had no ²H.", "The remaining notes are on the crystal's structure and ground state.", "r²SCAN+U can choose the wrong magnetic order, or give one to a crystal that really has none."], "caution": "The crystal's structure or ground state is in some doubt; see the notes after the results.", "structure": {"cell": {"a": 3.829, "b": 12.618, "c": 6.936}, "sites": [["Pu", "4c", 0, 0.219, 0.25], ["H", "4c", 0, 0.9496, 0.25], ["F", "4c", 0, 0.0366, 0.25], ["F", "4c", 0, 0.857, 0.25], ["F", "8f", 0, 0.3183, 0.5531]], "relaxed_in": "r²SCAN+U (U = 1 eV on Pu)", "starting_structure": "a calculated one from the Alexandria database"}, "values": {"sites": {"Pu": {"Vzz_1e21_V_per_m2": null}, "H": {"Vzz_1e21_V_per_m2": 1.05, "asymmetry": 0.04, "Vzz_axis": "along b (towards a neighbouring F)", "isotope": "2H", "quadrupole_coupling_size_MHz": 0.073, "highest_NQR_line_MHz": 0.055}, "F1": {"Vzz_1e21_V_per_m2": 14.1, "asymmetry": 0.0}, "F2": {"Vzz_1e21_V_per_m2": 9.74, "asymmetry": 0.59}, "F3": {"Vzz_1e21_V_per_m2": -3.35, "asymmetry": 0.22}}}, "ground_state": {"method": "r²SCAN+U", "program": "dft", "energy_above_hull_meV_per_atom": 54, "magnetic_order": "antiferromagnetic"}, "notes_on_the_results": {"notes": ["In 10²¹ V/m², Vzz comes out as −16.3 (asymmetry 0.42) at Pu. That isn't given as a value, since the f shell may be partly filled, and this calculation can't be relied on for which of its orbitals are filled.", "The remaining notes are on the crystal's structure and ground state.", "The crystal's relaxation began in space group P2_1/m with 12 atoms in the primitive cell, and ended within 0.03 Å of the higher symmetry of space group Cmcm.", "The ground state's moments on plutonium are the spins alone, without the orbital moments that spin–orbit coupling brings. The real moments on plutonium, and their order, may be quite different, or they may vanish.", "The electrons with a U may settle in several states, and this is the lowest that a search found in this cell."]}, "run_times": {"this_property": ["r²SCAN+U single point with electric field gradients (24 atoms, 120 k-points, spin-polarised): 45 s on 16 vCPUs (Intel Xeon)."]}}